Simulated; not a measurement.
{"reaction": "Ge(NEtMe)4 + NH3 → Ge(NH2)(NEtMe)3 + HNEtMe", "what": "Exchange of NEtMe in tetrakis(ethylmethylamino)germane with NH3, in the gas", "ligands": {"NEtMe": "ethylmethylamido", "NH2": "amido"}, "about": "Each species is calculated as one uncharged molecule in vacuum, in its lowest form found, whatever its form in a real solid, liquid or vapour. Molecules are chosen to fill series, and some have never been made.", "series": ["Exchange of NEtMe in M(NEtMe)4 with NH3, in the gas", "Exchange of X in GeX4 with NH3, in the gas", "Exchange of NEtMe in Ge(NEtMe)4 with a co-reactant, in the gas"], "method": {"program": "The DFT code, in Gaussian basis sets, with all electrons and scalar relativity (X2C).", "structures": "Shapes, conformers and spins were searched with the learned potential OrbMol-v2. The lowest few of each spin were then relaxed in PBE0-D3(BJ), which also gave the harmonic vibrations. That used x2c-TZVPPall on C and H, and the energies' basis on other atoms.", "energies": "Single points on those structures, each with a search for lower electronic states, in x2c-TZVPPall (quadruple zeta from K on) with added diffuse functions, and with no counterpoise correction. Open shells are unrestricted, and so is a singlet where that lowers it. Each species has the spin that is lowest in ωB97M-V, which is the main method. ωB97M(2) is a double hybrid.", "thermal_terms": "An ideal gas at 1 bar, of rigid rotors with PBE0-D3(BJ)'s unscaled harmonic vibrations. The entropy of modes under about 100 cm⁻¹ is damped by Grimme's formula. Only one conformer counts, so entropies and free energies of floppy molecules are rough. All the methods share these terms, and the spin–orbit shift.", "charges_and_bond_orders": "Intrinsic charges and spin populations come from the DFT code's own form of intrinsic atomic orbitals, and bond orders are Wiberg–Mayer indices in similar orbitals.", "spin_orbit_coupling": "Only degenerate radicals' first-order lowering is counted, from their PBE0 orbitals, or for a free atom from the DFT code's built-in PBE atom."}, "check_against_measurements": "This reaction counts as unchecked, as the check had too few cases like it. On 30 measured exchange enthalpies (nearly all the mean, per ligand, of replacing all of a centre's halides, methyls or hydrides with HF or water), ωB97M-V is off by a mean of 5 kJ/mol (11%), and passes the marks that were set beforehand.", "check_of_the_search": "Of 139 random reactions that were searched again, with 2.5 times the effort and other random starts, 0 of 263 species and 2 of 32 saddles came out over 4 kJ/mol lower. The largest fall in a barrier was 41 kJ/mol (13%). The reaction enthalpies moved by a mean of 0.1 kJ/mol (0.04%). That leaves out 1 whose repeat hadn't ended.", "products_less_reactants": {"enthalpy_at_298_K_kJ_per_mol": {"ωB97M-V": 10.9, "PBE0-D3(BJ)": 7.7, "r²SCAN-D4": 6.8, "ωB97M(2)": 9.5}, "agreement": "The 4 values agree on its sign. They span 4 kJ/mol, or 38% of ωB97M-V's.", "its_parts_kJ_per_mol": {"ωB97M-V electronic energy": 10.0, "spin–orbit shift": 0.0, "PBE0-D3(BJ) zero-point energy": 4.2, "heating to 298 K": -3.3}, "PBE0-D3(BJ)_entropy_at_298_K_J_per_mol_K": 57, "ωB97M-V_Gibbs_energy_at_1_bar_kJ_per_mol": {"298 K": -6, "500 K": -19, "700 K": -31}, "D3(BJ)_dispersion's_part_of_PBE0's_value_kJ_per_mol": 20.4}, "barrier": {"path": "One step, in the reactant's spin, in which one molecule of the co-reactant binds to the centre, and passes a hydrogen to the leaving ligand's donor atom. No other mechanism was searched, and one may be faster. Any complex of the two reactants isn't calculated here. Where a Lewis acid meets a base such as NH3 or H2O, the barrier from their complex can be higher by 100 kJ/mol or more.", "search": "It's the lowest found in 48 tries with the learned potential OrbMol-v2, refined in PBE0-D3(BJ). Only the potential's own saddle, which lies close by, was followed downhill to both sides.", "check_against_measurements": "This kind of step is unchecked, as the check had no such case. A check on 9 measured activation energies (of β-hydride elimination from alkyls of B, Al and Ga, and of the decay of SiH4, Si2H6 and GeH4) missed its marks, as only 5 gave a saddle in PBE0. With ωB97M-V added for such saddles, 9 of the same cases give one, and ωB97M-V is off by a mean of 10 kJ/mol (6.3%), and most on Si2H6, whose saddle lies under its products. Its changes between like molecules are 83% off, and too few are clear for a verdict.", "from_the_separate_reactants_to_the_saddle_without_tunnelling": {"enthalpy_at_298_K_kJ_per_mol": {"ωB97M-V": 135.5, "PBE0-D3(BJ)": 123.5, "r²SCAN-D4": 116.4, "ωB97M(2)": 134.5}, "agreement": "The 4 values agree on its sign. They span 19 kJ/mol, or 14% of ωB97M-V's.", "its_parts_kJ_per_mol": {"ωB97M-V electronic energy": 141.3, "spin–orbit shift": 0.0, "PBE0-D3(BJ) zero-point energy": -0.5, "heating to 298 K": -5.3}, "PBE0-D3(BJ)_entropy_at_298_K_J_per_mol_K": -152, "ωB97M-V_Gibbs_energy_at_1_bar_kJ_per_mol": {"298 K": 181, "500 K": 212, "700 K": 242}, "D3(BJ)_dispersion's_part_of_PBE0's_value_kJ_per_mol": -13.8}, "saddle_in_PBE0-D3(BJ)": {"imaginary_wavenumber_cm⁻¹": 1016, "breaking": [{"bond": "N–H", "length_Å": 1.365, "order": 0.37}, {"bond": "Ge–N", "length_Å": 2.051, "order": 0.52}], "forming": [{"bond": "N–H", "length_Å": 1.201, "order": 0.49}, {"bond": "Ge–N", "length_Å": 2.184, "order": 0.41}], "moving_hydrogen's_intrinsic_charge_e": 0.3, "centre's_intrinsic_charge_e": 1.27, "atoms_Å": "Ge 0.000 0.000 0.000; C -3.931 0.672 -1.526; C -2.595 -0.049 -1.506; N -2.037 -0.184 -0.160; C -2.725 -1.147 0.678; H -4.275 0.797 -2.554; H -3.842 1.661 -1.073; H -4.702 0.119 -0.987; H -2.699 -1.035 -1.972; H -1.870 0.504 -2.109; H -2.272 -1.165 1.668; H -2.664 -2.157 0.265; H -3.779 -0.883 0.794; C -0.679 0.226 3.729; C 0.317 -0.493 2.826; N 0.739 0.252 1.669; C 1.497 1.438 1.945; H -1.583 0.497 3.179; H -0.256 1.143 4.144; H -0.968 -0.411 4.569; H -0.115 -1.434 2.480; H 1.201 -0.764 3.424; H 2.350 1.194 2.593; H 1.902 1.855 1.023; H 0.935 2.239 2.450; C 1.338 -3.705 1.263; C 1.507 -2.429 0.448; N 0.262 -1.869 -0.027; C -0.383 -2.716 -0.991; H 0.689 -3.535 2.124; H 2.307 -4.051 1.629; H 0.905 -4.513 0.670; H 2.182 -2.655 -0.399; H 2.012 -1.677 1.055; H -0.829 -3.610 -0.536; H 0.315 -3.074 -1.767; H -1.181 -2.189 -1.510; C 0.788 -0.492 -3.728; C 1.523 -0.380 -2.400; N 0.942 0.563 -1.472; C 1.143 1.936 -1.861; H -0.233 -0.849 -3.575; H 0.735 0.470 -4.242; H 1.296 -1.195 -4.393; H 2.565 -0.087 -2.594; H 1.565 -1.359 -1.929; H 0.986 2.608 -1.022; H 2.175 2.073 -2.206; H 0.485 2.266 -2.679; N -0.978 1.938 0.239; H -1.915 0.946 0.226; H -0.722 2.431 1.083; H -1.061 2.620 -0.504"}}, "rates": {"method": "Transition-state theory for this one path, with no tunnelling or recrossing, for a free precursor molecule in 100 Pa of the co-reactant. It's capped where the step or its reverse would outrun the collisions of hard spheres 5 Å across. Where the two bind by over about 90 kJ/mol, most of the precursor can be held as their complex, and reacts more slowly than this. It's the forward rate alone, in the high-pressure limit, so a small molecule at a reactor's pressure can be far slower, and a surface far faster. The rates aren't checked against measurements, and an error of 10 kJ/mol changes one 8-fold at 300 °C. The methods share their entropies, whose error can be tenfold too, and isn't in the spread.", "200 °C": {"log10_of_the_rate_per_s": {"ωB97M-V": -12.9, "PBE0-D3(BJ)": -11.6, "r²SCAN-D4": -10.8, "ωB97M(2)": -12.8}, "spread_across_methods_in_powers_of_ten": 2.1, "in_ωB97M-V": {"set_by": "the saddle", "ΔH_kJ_per_mol": 136, "log10_of_the_prefactor_of_exp(−ΔH/RT)_per_s": 2.1}}, "300 °C": {"log10_of_the_rate_per_s": {"ωB97M-V": -10.2, "PBE0-D3(BJ)": -9.1, "r²SCAN-D4": -8.5, "ωB97M(2)": -10.1}, "spread_across_methods_in_powers_of_ten": 1.7, "in_ωB97M-V": {"set_by": "the saddle", "ΔH_kJ_per_mol": 137, "log10_of_the_prefactor_of_exp(−ΔH/RT)_per_s": 2.3}}, "400 °C": {"log10_of_the_rate_per_s": {"ωB97M-V": -8.3, "PBE0-D3(BJ)": -7.4, "r²SCAN-D4": -6.8, "ωB97M(2)": -8.2}, "spread_across_methods_in_powers_of_ten": 1.5, "in_ωB97M-V": {"set_by": "the saddle", "ΔH_kJ_per_mol": 138, "log10_of_the_prefactor_of_exp(−ΔH/RT)_per_s": 2.4}}}, "species": [{"species": "Ge(NEtMe)4", "name": "tetrakis(ethylmethylamino)germane", "formula": "C12H32GeN4", "spin": "singlet", "starts_relaxed": {"by the learned potential": 84, "by DFT, until clearly higher": 2}, "in_PBE0-D3(BJ)": {"bonds_to_the_centre": [{"ligand": "NEtMe", "count": 4, "distances_Å": {"Ge–N": 1.824}, "bond_order": 0.83, "relaxed_force_constant_N_per_m": 338, "ligand's_intrinsic_charge_e": -0.32}], "angles_degrees": {"N–Ge–N": [104, 112]}, "centre's_charge_e": {"intrinsic": 1.29, "Bader": 2.22}, "dipole_moment_D": 0.0, "highest_filled_level_eV": -5.84, "orbital_gap_eV": 5.61, "zero_point_energy_kJ_per_mol": 1164.8, "entropy_at_298_K_J_per_mol_K": 669, "strongest_harmonic_infrared_bands_[cm⁻¹,km/mol]": [[1029, 331], [1243, 206], [2974, 366], [2998, 314], [3117, 203]], "atoms_Å": "Ge 0.000 0.000 0.000; C -3.091 1.873 -0.054; C -2.563 0.760 -0.950; N -1.785 -0.254 -0.277; C -2.540 -1.177 0.531; H -3.682 2.588 -0.632; H -2.264 2.413 0.413; H -3.730 1.481 0.739; H -3.405 0.270 -1.457; H -1.947 1.197 -1.740; H -1.871 -1.919 0.971; H -3.276 -1.712 -0.083; H -3.090 -0.700 1.356; C -0.186 -0.204 3.604; C -0.532 0.916 2.632; N 0.331 1.017 1.478; C 1.642 1.557 1.731; H 0.828 -0.098 3.994; H -0.258 -1.175 3.110; H -0.870 -0.203 4.456; H -0.513 1.878 3.162; H -1.559 0.784 2.284; H 2.240 0.961 2.435; H 2.204 1.620 0.798; H 1.566 2.570 2.146; C 3.173 -1.731 0.065; C 1.901 -1.913 0.882; N 0.670 -1.689 0.160; C 0.298 -2.729 -0.765; H 3.200 -2.406 -0.792; H 4.058 -1.934 0.674; H 3.245 -0.707 -0.309; H 1.926 -1.236 1.739; H 1.877 -2.929 1.299; H 0.176 -3.685 -0.239; H 1.030 -2.891 -1.569; H -0.655 -2.484 -1.235; C 0.104 0.059 -3.612; C 1.194 0.236 -2.562; N 0.785 0.927 -1.361; C 0.601 2.349 -1.498; H -0.721 -0.533 -3.211; H -0.298 1.020 -3.939; H 0.495 -0.453 -4.494; H 2.040 0.781 -3.002; H 1.581 -0.746 -2.279; H 0.324 2.782 -0.536; H 1.534 2.826 -1.825; H -0.178 2.629 -2.222"}}, {"species": "NH3", "name": "ammonia", "formula": "H3N", "smiles": "N", "spin": "singlet"}, {"species": "Ge(NH2)(NEtMe)3", "name": "aminotris(ethylmethylamino)germane", "formula": "C9H26GeN4", "spin": "singlet", "starts_relaxed": {"by the learned potential": 52, "by DFT, until clearly higher": 2}, "in_PBE0-D3(BJ)": {"bonds_to_the_centre": [{"ligand": "NH2", "count": 1, "distances_Å": {"Ge–N": 1.832}, "bond_order": 0.85, "relaxed_force_constant_N_per_m": 311, "ligand's_intrinsic_charge_e": -0.34}, {"ligand": "NEtMe", "count": 3, "distances_Å": {"Ge–N": 1.823}, "bond_order": 0.83, "relaxed_force_constant_N_per_m": 344, "ligand's_intrinsic_charge_e": -0.33}], "angles_degrees": {"N–Ge–N": [104, 111, 112, 113]}, "centre's_charge_e": {"intrinsic": 1.32, "Bader": 2.21}, "dipole_moment_D": 0.67, "highest_filled_level_eV": -5.92, "orbital_gap_eV": 5.66, "zero_point_energy_kJ_per_mol": 941.8, "entropy_at_298_K_J_per_mol_K": 610, "strongest_harmonic_infrared_bands_[cm⁻¹,km/mol]": [[537, 164], [1027, 223], [2974, 270], [2998, 229], [3123, 120]], "atoms_Å": "Ge 0.000 0.000 0.000; N -1.653 -0.008 -0.790; H -1.660 -0.351 -1.739; H -2.377 -0.475 -0.265; C -0.430 -2.965 2.056; C -0.181 -2.777 0.565; N 0.685 -1.675 0.219; C 2.083 -1.872 0.509; H -1.075 -3.828 2.235; H -0.913 -2.081 2.479; H 0.503 -3.132 2.599; H -1.140 -2.633 0.058; H 0.247 -3.698 0.148; H 2.299 -2.019 1.576; H 2.656 -1.006 0.174; H 2.464 -2.754 -0.024; C 0.257 2.994 -1.927; C 1.282 2.297 -1.042; N 1.231 0.851 -1.048; C 1.621 0.235 -2.293; H -0.758 2.717 -1.633; H 0.386 2.729 -2.978; H 0.355 4.079 -1.847; H 2.292 2.605 -1.343; H 1.157 2.636 -0.011; H 0.963 0.475 -3.140; H 2.634 0.553 -2.569; H 1.632 -0.851 -2.182; C 1.880 1.555 2.645; C 0.654 0.652 2.674; N -0.283 0.843 1.590; C -1.076 2.046 1.666; H 2.520 1.364 3.509; H 1.602 2.611 2.666; H 2.466 1.377 1.740; H 0.116 0.798 3.621; H 0.978 -0.391 2.668; H -1.661 2.057 2.594; H -0.483 2.972 1.644; H -1.776 2.083 0.830"}}, {"species": "HNEtMe", "name": "ethylmethylamine", "formula": "C3H9N", "smiles": "CCNC", "spin": "singlet"}], "run_times": ["search over shapes, conformers and spins, with the learned potential OrbMol-v2, 4 runs (4 to 49 atoms): 11 to 1,790 s each on 4 vCPUs (AMD EPYC).", "PBE0-D3(BJ) relaxations and vibrations, in the DFT code (49 atoms): 670 s on 32 vCPUs (AMD EPYC).", "single points in four functionals, with PBE0's charges and bond orders, in the DFT code, 2 runs (49 to 53 atoms): 243 to 386 s each on 32 vCPUs (AMD EPYC, Intel Xeon).", "PBE0-D3(BJ) relaxations and vibrations, in the DFT code, 2 runs (4 to 13 atoms): 7 to 25 s each on 4 vCPUs (AMD EPYC).", "single points in four functionals, with PBE0's charges and bond orders, in the DFT code, 2 runs (4 to 13 atoms): 15 to 39 s each on 4 vCPUs (AMD EPYC).", "PBE0-D3(BJ) relaxations and vibrations, in the DFT code (40 atoms): 764 s on 16 vCPUs (AMD EPYC).", "single points in four functionals, with PBE0's charges and bond orders, in the DFT code (40 atoms): 302 s on 16 vCPUs (AMD EPYC).", "search for the saddle point, with the learned potential OrbMol-v2 (53 atoms): 3,486 s on 4 vCPUs (AMD EPYC).", "PBE0-D3(BJ) saddle search and vibrations, in the DFT code (53 atoms): 478 s on 32 vCPUs (AMD EPYC)."]}